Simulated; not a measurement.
{"material": "amorphous Sn₆₆Al₂₈In₆ oxide", "family": "amorphous oxide semiconductors", "design": {"base": "Sn", "second": "Al", "second_percent": 28, "third": "In", "third_percent": 6, "fourth": null, "fourth_percent": 0}, "nominal_atomic_percent": {"Al": 9.89, "In": 2.12, "O": 64.66, "Sn": 23.32}, "method": "One cell of this glass, which learned potentials quenched from the melt and DFT then relaxed. One cell's values scatter about the glass's. Springs kept the hot anions from pairing. So fast a quench leaves more disorder than a real glass has, and the composition may really crystallise or unmix. VASP then calculated the cells in r²SCAN+rVV10 at one k-point, without spin. A cell counts as relaxed if no force is over 0.15 eV/Å. A learned potential proposes how the ions follow a strain or a field, and directions in which it slides are pinned. That can leave one cell's modulus a fifth too high. The moduli are Voigt's averages, an upper bound. Neighbours are counted within 1.32 times the cation's usual distance to its three nearest anions, and their means are over the cations. The mean bond length averages each kind of bond's median. The formation energy is from the elements' crystals and molecules, whose runs had their own cutoff and k-meshes, with no correction. The electrons' responses are plain r²SCAN's. The spectrum is of independent electrons on a finer mesh, with the empty bands raised by HSE06's shift. Tauc's line is fitted where α is 30,000 to 200,000 per cm, and no gap is given where it ends well below the cells' lowest transitions. The index is at 633 nm, from ε∞ in a finite field, with that spectrum's dispersion.", "check_against_measurements": {"summary": "Against measurements on dense films and bulk glasses of oxides and oxynitrides, this method's mean error, and its root-mean-square error in a change, were: density 1% low and 5% (45 cases); Young's modulus 18% low and 21% (29 cases); index 1% high and 3% (34 cases); dielectric constant κ 3% low and 37% (76 cases); Tauc gap 13% low and 23% (31 cases, and 1 with no value). Over amorphous materials of all sorts, they were 1% high and 2% for 50 bond lengths, and 1% high and 13% for 53 coordination numbers. No formation energy or thermal conductivity was compared.", "properties": {"density": {"bar": "met", "least_change_taken_as_resolved": "12%"}, "Young's modulus": {"bar": "missed, with an error in a change of 21% (23% among films), against a bar of 11% and 64% for predicting no change", "least_change_taken_as_resolved": "26%"}, "refractive index": {"bar": "missed, with an error in a change of 4.1% among films, against a bar of 3.5% and 19% for predicting no change", "least_change_taken_as_resolved": "7%"}, "dielectric constant κ": {"bar": "missed, with an error in a change of 37% (45% among films), against a bar of 15% and 90% for predicting no change", "least_change_taken_as_resolved": "57%"}, "mean bond length": {"bar": "missed, with an error in a change of 2.7% among films, against a bar of 2% and 22% for predicting no change", "least_change_taken_as_resolved": "4%"}, "mean coordination number": {"bar": "missed, with an error in a change of 13% (15% among films), against a bar of 10% and 69% for predicting no change", "least_change_taken_as_resolved": "17%"}}}, "atoms_in_the_cell": {"Al": 9, "In": 3, "O": 64, "Sn": 23}, "density_g_per_cm3": 6.046, "youngs_modulus_gpa": 140.172, "mean_coordination": 5.657, "mean_bond_length_angstrom": 2.033, "formation_energy_ev_per_atom": -2.085, "bulk_modulus_gpa": 136.095, "shear_modulus_gpa": 52.762, "failures": [], "structure_from_the_learned_potential": {"cubic_cell_side_angstrom": 10.603, "positions_angstrom": {"Al": [[8.486, 4.72, 0.822], [7.644, 4.196, 4.101], [10.508, 9.894, 0.411], [3.098, 8.721, 2.858], [1.147, 7.415, 0.984], [5.526, 10.049, 1.5], [1.473, 5.51, 8.955], [8.853, 5.809, 6.316], [5.158, 0.318, 4.473]], "In": [[2.075, 0.542, 5.494], [3.818, 7.468, 10.3], [1.153, 3.868, 6.348]], "O": [[0.787, 9.707, 6.421], [0.844, 7.192, 4.608], [8.462, 0.434, 5.262], [2.1, 9.902, 3.552], [0.71, 4.356, 4.3], [5.187, 7.311, 6.026], [7.604, 7.926, 9.82], [8.891, 10.365, 0.103], [8.808, 6.407, 1.706], [0.762, 5.979, 7.439], [7.918, 2.121, 7.862], [9.066, 8.778, 4.141], [8.66, 5.748, 4.514], [6.002, 4.327, 8.753], [4.896, 2.035, 8.726], [5.867, 4.003, 3.873], [6.602, 9.453, 7.59], [9.005, 10.123, 7.841], [0.844, 1.369, 3.864], [7.583, 3.989, 2.24], [2.291, 0.71, 8.066], [2.891, 7.707, 7.234], [8.915, 1.31, 2.204], [5.04, 6.943, 8.589], [5.369, 3.037, 0.968], [4.092, 5.38, 0.538], [6.353, 0.388, 0.095], [5.346, 8.355, 0.791], [0.903, 6.216, 2.267], [7.413, 3.646, 5.864], [8.81, 5.302, 9.605], [3.523, 7.254, 3.711], [4.721, 9.476, 3.136], [2.833, 2.501, 10.182], [6.204, 6.563, 2.86], [5.532, 1.711, 5.62], [7.382, 6.157, 7.114], [6.587, 9.397, 4.851], [1.721, 6.757, 10.087], [10.096, 3.795, 1.263], [3.099, 4.859, 8.551], [9.65, 4.197, 6.918], [10.498, 8.515, 1.543], [6.719, 5.641, 0.432], [10.277, 1.759, 9.384], [7.227, 9.215, 2.088], [2.636, 8.281, 1.267], [0.977, 0.658, 0.897], [2.669, 2.541, 5.864], [3.85, 0.281, 1.026], [6.328, 0.809, 2.863], [2.663, 5.335, 5.708], [8.016, 3.127, 10.476], [0.131, 1.784, 6.672], [1.782, 2.88, 1.964], [8.991, 2.99, 4.183], [4.184, 9.446, 9.134], [9.462, 7.56, 6.54], [3.568, 4.454, 3.208], [0.64, 9.397, 9.506], [3.847, 1.415, 3.729], [4.044, 10.058, 5.728], [4.847, 4.21, 6.403], [0.584, 4.076, 9.348]], "Sn": [[0.897, 2.646, 0.157], [5.463, 7.829, 4.156], [9.21, 3.442, 8.87], [4.625, 8.91, 7.266], [0.955, 7.737, 6.54], [5.356, 4.772, 2.066], [7.179, 2.01, 1.276], [8.898, 2.248, 6.025], [6.982, 6.121, 8.992], [10.591, 2.951, 3.043], [2.138, 5.723, 3.802], [4.386, 3.781, 9.867], [0.346, 0.214, 8.15], [4.032, 5.905, 7.05], [2.346, 0.951, 2.403], [7.595, 9.931, 9.364], [7.15, 7.479, 1.178], [3.583, 0.693, 9.582], [4.219, 3.186, 4.739], [8.189, 10.442, 3.322], [6.079, 2.865, 7.244], [9.854, 7.106, 3.292], [8.251, 9.19, 6.189]]}}, "structure_relaxed_by_dft": {"cubic_cell_side_angstrom": 10.604, "positions_angstrom": {"Al": [[8.49, 4.724, 0.824], [7.645, 4.197, 4.105], [10.499, 9.905, 0.413], [3.099, 8.724, 2.862], [1.145, 7.424, 0.978], [5.529, 10.053, 1.506], [1.471, 5.512, 8.954], [8.859, 5.81, 6.322], [5.163, 0.31, 4.476]], "In": [[2.067, 0.542, 5.493], [3.824, 7.476, 10.305], [1.152, 3.871, 6.345]], "O": [[0.779, 9.712, 6.42], [0.845, 7.189, 4.616], [8.451, 0.435, 5.263], [2.097, 9.9, 3.563], [0.712, 4.348, 4.294], [5.182, 7.307, 6.027], [7.608, 7.931, 9.821], [8.88, 10.386, 0.105], [8.814, 6.41, 1.707], [0.751, 5.98, 7.44], [7.917, 2.115, 7.871], [9.072, 8.78, 4.14], [8.664, 5.751, 4.518], [5.999, 4.329, 8.749], [4.902, 2.024, 8.722], [5.872, 3.995, 3.867], [6.596, 9.451, 7.588], [9.003, 10.131, 7.838], [0.833, 1.363, 3.862], [7.599, 3.989, 2.243], [2.3, 0.685, 8.073], [2.887, 7.706, 7.234], [8.938, 1.324, 2.21], [5.04, 6.94, 8.592], [5.372, 3.04, 0.969], [4.098, 5.384, 0.535], [6.346, 0.391, 0.096], [5.354, 8.358, 0.796], [0.906, 6.225, 2.267], [7.414, 3.652, 5.872], [8.804, 5.299, 9.605], [3.522, 7.253, 3.71], [4.723, 9.478, 3.139], [2.833, 2.503, 10.174], [6.207, 6.561, 2.866], [5.54, 1.701, 5.622], [7.385, 6.173, 7.115], [6.579, 9.389, 4.861], [1.724, 6.754, 10.089], [10.1, 3.802, 1.254], [3.097, 4.86, 8.551], [9.649, 4.197, 6.923], [10.499, 8.529, 1.547], [6.724, 5.641, 0.438], [10.29, 1.76, 9.379], [7.229, 9.216, 2.102], [2.638, 8.286, 1.272], [0.984, 0.655, 0.888], [2.661, 2.542, 5.853], [3.854, 0.283, 1.032], [6.341, 0.805, 2.859], [2.66, 5.339, 5.71], [8.017, 3.126, 10.477], [0.135, 1.781, 6.676], [1.784, 2.881, 1.961], [8.994, 2.995, 4.195], [4.191, 9.444, 9.139], [9.46, 7.568, 6.538], [3.567, 4.455, 3.203], [0.623, 9.39, 9.506], [3.854, 1.412, 3.725], [4.038, 10.059, 5.727], [4.845, 4.207, 6.396], [0.587, 4.079, 9.35]], "Sn": [[0.902, 2.648, 0.153], [5.458, 7.828, 4.158], [9.214, 3.441, 8.872], [4.613, 8.91, 7.265], [0.952, 7.742, 6.547], [5.356, 4.776, 2.063], [7.186, 2.01, 1.275], [8.899, 2.243, 6.031], [6.979, 6.124, 8.994], [10.58, 2.944, 3.034], [2.138, 5.72, 3.802], [4.386, 3.778, 9.866], [0.349, 0.21, 8.153], [4.035, 5.901, 7.05], [2.344, 0.951, 2.406], [7.59, 9.934, 9.362], [7.158, 7.484, 1.182], [3.594, 0.69, 9.591], [4.218, 3.183, 4.733], [8.212, 10.449, 3.317], [6.08, 2.864, 7.242], [9.861, 7.112, 3.292], [8.243, 9.193, 6.193]]}}, "run_times": ["melt and quench on the learned potential PET-MAD-S 1.6 (with VASP's single points, to correct its pressure), 6 runs (99 to 102 atoms): 2,075 to 4,563 s each on 16 vCPUs (AMD EPYC, Intel Xeon).", "r²SCAN+rVV10 relaxation in VASP, 6 runs (99 to 102 atoms): 373 to 646 s each on 16 vCPUs (AMD EPYC, Intel Xeon).", "r²SCAN response to a field in VASP, 4 runs (99 to 102 atoms): 1,548 to 2,345 s each on 16 vCPUs (AMD EPYC, Intel Xeon).", "r²SCAN+rVV10 force constants in VASP, 4 runs (99 to 102 atoms): 636 to 1,228 s each on 16 vCPUs (AMD EPYC, Intel Xeon).", "r²SCAN+rVV10 elastic constants in VASP, 6 runs (99 to 102 atoms): 840 to 2,113 s each on 16 vCPUs (AMD EPYC, Intel Xeon).", "HSE06 levels in VASP, 4 runs (99 to 102 atoms): 262 to 312 s each on 16 vCPUs (AMD EPYC).", "r²SCAN optical spectrum in VASP, 4 runs (99 to 102 atoms): 1,617 to 1,977 s each on 16 vCPUs (AMD EPYC)."]}